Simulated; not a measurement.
{"material": "Ti₂AlC on InGaAs₂(110)", "family": "semiconductors under one contact", "design": {"semiconductor": "InGaAs2", "face": "(110)", "contact": "Ti2AlC"}, "name": "Ti₂AlC on InGaAs₂(110)", "semiconductor": "InGaAs2", "semiconductor_face": "(110)", "contact": "Ti2AlC", "contact_structure": "MAX phase", "contact_space_group": "P6_3/mmc", "spin": "none, so any magnetic order is left out", "terminating_element": null, "segregated_element": null, "method": "Periodic cells of alternating semiconductor and contact, each with two interfaces and its own orientation of the contact, which takes the strain. The learned potential PET-MAD chose each cell's endings and arrangement. Our DFT code then relaxed all but the semiconductor's middle in r²SCAN (PAW, 480 eV). A barrier joins r²SCAN's Fermi level to the bulk's HSE06 band edges through the electrostatic potential in that middle, with spin–orbit coupling in the valence edge. It and the interface energy are means of the cell's two interfaces. The interface energy is against the bulk semiconductor and the strained contact, whose strain energy is the learned potential's, at the chemical potentials given, which are in the middle of any range that is left free, and against the pure element for any added atoms. That with no reservoir has each cell at the potentials that favour it least, of those that the two crystals allow with the difference between the two mixed elements held as given. A relaxation has settled once its forces are under 0.12 eV/Å and the next step promises under 0.03 eV, or once they are under 0.35 eV/Å and two steps have gained under 0.03 eV.", "check_against_measurements": {"summary": "The calculated electron barriers were compared with 84 published values, for cleanly laid metals and a few silicides on 16 semiconductors, and their difference between two semiconductors under one contact was 0.42 eV off (root mean square), or 0.38 eV without two partly finished cases. Diamond, SiC, GaN and ZnO were then set aside, as their barriers had been 0.6 to 1.2 eV off in separate checks of changing the contact, and on the other eleven it was 0.30 eV off, against 0.58 eV for predicting none, with barriers that were 0.16 eV too low on average, and nearly 0.4 eV on ZnS, ZnTe and CdTe. The difference between two contacts on one III–V crystal was worse than predicting none, and so was that between two nitrides or other such compounds on Si or Ge. On Ge, counting a later comparison, six of the seven contacts that were calculated under 0.35 eV measure 0.49 to 0.60. The ordered alloys, InAs, GaSb, AlSb, AlP, BP, BAs, BeTe, CdSe, the polar faces of CdS, compound contacts on any of these but Si and Ge, hole barriers, interface energies and the effect of changing the face are unchecked.", "properties": {"electron barrier": {"bar": "missed, with an error in a change of 0.42 eV, against a bar of 0.40 and 1.50 for predicting no change, once two partly finished cases are counted", "least_change_taken_as_resolved": "0.45 eV"}}, "failed": {"a barrier's change between two contacts on one III–V crystal": "an error in a change of 0.22 eV, against a bar of 0.40 and 0.17 for predicting no change", "a barrier's change between two nitrides or other such compounds on Si or Ge": "an error in a change of 0.36 eV, against a bar of 0.40 and 0.26 for predicting no change"}}, "notes": ["arsenic's chemical potential is against its layers as r²SCAN relaxed them, which lie much further apart than in grey arsenic", "every interface is clean and at 0 K; the search lets the outer 3 to 4 Å of each crystal mix, which for a reactive metal can take up most or all of the contact, as that may be only 11 Å thick", "the search is short and can miss the lowest arrangement, and the barriers have no image lowering or band bending", "the k-mesh is shifted to leave out the zone's centre, so states at a band's very edge aren't sampled; a negative barrier means that the Fermi level lies in the band, and its size is rough", "VASP supplied the band edges' small steps from the k-mesh to the true extrema, and the spin–orbit shift", "the two mixed elements' chemical potentials differ as the energies of formation of InAs and GaAs do, or as nearly as the contact allows", "InGaAs₂ is an ordered crystal, which stands for the alloy with equal parts"], "caution": "Some of these results are doubtful; see the notes after them.", "electron_barrier_eV": -0.13, "hole_barrier_eV": 0.65, "hse06_band_gap_eV": 0.52, "interface_energy_J_per_m2": -0.18, "interface_energy_with_no_reservoir_J_per_m2": 1.08, "values_are": "means over the cells", "cells_without_a_result": 0, "barrier_standard_error_eV": 0.14, "barrier_standard_error_is": "from the 0.14 eV by which such a contact's cells usually scatter", "chemical_potentials_against_the_elements_eV": {"In": -0.36, "Ga": -0.49, "As": -0.36, "Ti": -0.55, "Al": -1.1, "C": -1.1}, "cells": [{"contact_face": "(0001)", "contact_strains_percent": [4.7, -3.1], "area_angstrom2": 98.4, "formula": "C36Al24As48Ga24In21Ti73", "electron_barrier_eV": -0.13, "hole_barrier_eV": 0.65, "interface_energy_J_per_m2": -0.18, "rough_electron_barriers_at_the_semiconductors_upper_and_lower_faces_from_the_field_in_its_middle_eV": [-0.06, -0.21], "k_mesh": [4, 2, 1], "largest_force_eV_per_angstrom": 0.058, "relaxation_settled": true, "thickest_mixed_layer_angstrom": 0.4, "contact_atoms": 133, "contact_atoms_over_3.6_angstrom_from_the_semiconductors": 87, "structure_from_the_learned_potential": {"lattice_angstrom": [[0.0, 5.92, 0.0], [-16.617, 0.0, 0.0], [0.385, -2.643, 41.744]], "species": ["Ti", "Ti", "Ti", "Ti", "Ti", "Ti", "Ti", "Ti", "Ti", "Ti", "Ti", "Ti", "C", "C", "C", "C", "C", "C", "C", "C", "C", "C", "C", "C", "Ti", "Ti", "Ti", "Ti", "Ti", "Ti", "Ti", "Ti", "Ti", "Ti", "Ti", "Ti", "As", "As", "As", "As", "As", "Ga", "Ga", "Ga", "Ga", "In", "In", "As", "As", "As", "As", "In", "In", "Ga", "Ga", "Ga", "Ga", "As", "As", "As", "As", "As", "In", "As", "In", "As", "In", "As", "In", "Ga", "As", "Ga", "As", "Ga", "As", "Ga", "As", "As", "In", "As", "In", "As", "In", "As", "In", "Ga", "As", "Ga", "As", "Ga", "As", "Ga", "As", "As", "In", "As", "In", "As", "In", "As", "In", "Ga", "As", "Ga", "As", "Ga", "As", "Ga", "As", "As", "As", "As", "As", "In", "In", "In", "In", "Ga", "Ga", "Ga", "In", "Ga", "Ti", "As", "As", "As", "As", "As", "As", "As", "Ti", "Ti", "Ti", "Ti", "Ti", "Ti", "Ti", "Ti", "Ti", "Ti", "Ti", "Ti", "C", "C", "C", "C", "C", "C", "C", "C", "C", "C", "C", "C", "Ti", "Ti", "Ti", "Ti", "Ti", "Ti", "Ti", "Ti", "Ti", "Ti", "Ti", "Ti", "Al", "Al", "Al", "Al", "Al", "Al", "Al", "Al", "Al", "Al", "Al", "Al", "Ti", "Ti", "Ti", "Ti", "Ti", "Ti", "Ti", "Ti", "Ti", "Ti", "Ti", "Ti", "C", "C", "C", "C", "C", "C", "C", "C", "C", "C", "C", "C", "Ti", "Ti", "Ti", "Ti", "Ti", "Ti", "Ti", "Ti", "Ti", "Ti", "Ti", "Ti", "Al", "Al", "Al", "Al", "Al", "Al", "Al", "Al", "Al", "Al", "Al", "Al"], "cartesian_positions_angstrom": [[-1.164, 1.195, -15.97], [-15.002, 5.632, -15.973], [-3.942, 5.613, -15.966], [-15.002, 2.672, -15.962], [-1.17, 4.127, -15.959], [-6.709, 1.168, -15.951], [-3.929, 2.644, -15.951], [-9.477, 5.628, -15.944], [-9.467, 2.666, -15.944], [-12.239, 1.187, -15.948], [-12.233, 4.146, -15.942], [-6.7, 4.124, -15.936], [-2.108, 5.606, -14.849], [-15.938, 4.15, -14.848], [-10.403, 1.203, -14.83], [-13.15, 5.623, -14.831], [-4.86, 4.127, -14.808], [-7.639, 5.607, -14.802], [-15.929, 1.2, -14.808], [-13.181, 2.659, -14.806], [-4.862, 1.168, -14.792], [-2.076, 2.661, -14.794], [-7.618, 2.641, -14.791], [-10.398, 4.15, -14.772], [-0.305, 5.647, -13.754], [-8.58, 4.124, -13.716], [-5.8, 5.623, -13.681], [-2.966, 1.154, -13.664], [-14.13, 4.168, -13.661], [-3.087, 4.128, -13.667], [-14.107, 1.152, -13.677], [-11.359, 2.686, -13.668], [-5.757, 2.631, -13.646], [-11.299, 5.663, -13.645], [-8.534, 1.169, -13.625], [-0.188, 2.68, -13.614], [-3.786, 2.583, -11.689], [-1.102, 1.09, -11.693], [-14.658, 2.55, -11.704], [-10.42, 1.55, -11.636], [-6.666, 1.174, -11.609], [-12.766, 4.888, -11.54], [-15.756, 5.085, -11.532], [-4.186, 5.825, -11.465], [-8.737, 5.562, -11.446], [-6.136, 3.001, -9.55], [-2.042, 2.984, -9.547], [-8.345, 4.47, -9.332], [-4.106, 4.73, -9.252], [-16.524, 4.528, -9.261], [-12.447, 4.444, -9.19], [-10.391, 2.852, -9.318], [-14.542, 2.9, -9.078], [-8.259, 5.898, -7.275], [-0.08, 5.928, -7.247], [-12.414, 5.906, -7.221], [-4.187, 6.021, -7.206], [-2.094, 1.443, -7.365], [-6.25, 1.45, -7.364], [-10.35, 1.304, -7.249], [-14.537, 1.221, -7.183], [-12.462, 4.557, -5.193], [-14.54, 2.96, -5.193], [-8.308, 4.557, -5.193], [-10.385, 2.96, -5.193], [-4.154, 4.557, -5.193], [-6.231, 2.96, -5.193], [-16.617, 4.557, -5.193], [-2.077, 2.96, -5.193], [-12.462, 0.0, -3.116], [-14.54, 1.363, -3.116], [-8.308, 0.0, -3.116], [-10.385, 1.363, -3.116], [-4.154, 0.0, -3.116], [-6.231, 1.363, -3.116], [-16.617, 0.0, -3.116], [-2.077, 1.363, -3.116], [-12.462, 4.557, -1.038], [-14.54, 2.96, -1.038], [-8.308, 4.557, -1.038], [-10.385, 2.96, -1.038], [-4.154, 4.557, -1.038], [-6.231, 2.96, -1.038], [-16.617, 4.557, -1.038], [-2.077, 2.96, -1.038], [-12.462, 0.0, 1.038], [-14.54, 1.363, 1.038], [-8.308, 0.0, 1.038], [-10.385, 1.363, 1.038], [-4.154, 0.0, 1.038], [-6.231, 1.363, 1.038], [-16.617, 0.0, 1.038], [-2.077, 1.363, 1.038], [-12.462, 4.557, 3.116], [-14.54, 2.96, 3.116], [-8.308, 4.557, 3.116], [-10.385, 2.96, 3.116], [-4.154, 4.557, 3.116], [-6.231, 2.96, 3.116], [-16.617, 4.557, 3.116], [-2.077, 2.96, 3.116], [-12.462, 0.0, 5.193], [-14.54, 1.363, 5.193], [-8.308, 0.0, 5.193], [-10.385, 1.363, 5.193], [-4.154, 0.0, 5.193], [-6.231, 1.363, 5.193], [-16.617, 0.0, 5.193], [-2.077, 1.363, 5.193], [-12.508, 4.194, 6.81], [-4.174, 4.695, 7.303], [-16.583, 4.516, 7.306], [-8.219, 4.521, 7.372], [-6.118, 2.977, 7.241], [-2.119, 2.958, 7.328], [-10.289, 2.968, 7.355], [-14.653, 2.706, 7.408], [-12.782, 5.962, 8.334], [-16.404, 5.242, 9.7], [-4.879, 5.292, 9.737], [-2.583, 1.574, 9.709], [-7.871, 5.006, 9.79], [-13.262, 2.048, 9.831], [-5.468, 2.676, 9.977], [-8.039, 1.629, 10.015], [-10.893, 5.974, 10.097], [-13.897, 4.508, 10.197], [-10.885, 2.974, 10.108], [-15.814, 1.763, 10.17], [-2.289, 4.568, 10.226], [-9.078, 2.998, 12.017], [-6.272, 4.443, 12.023], [-9.072, 5.973, 12.064], [-11.911, 4.458, 12.089], [-3.526, 2.991, 12.098], [-14.684, 5.97, 12.144], [-6.308, 1.475, 12.085], [-3.482, 5.941, 12.143], [-11.839, 1.5, 12.151], [-14.64, 2.98, 12.21], [-0.761, 1.483, 12.218], [-0.787, 4.45, 12.26], [-7.22, 2.974, 13.192], [-10.009, 4.472, 13.214], [-7.229, 5.923, 13.216], [-4.464, 4.454, 13.237], [-9.98, 1.516, 13.236], [-4.466, 1.499, 13.248], [-12.793, 5.942, 13.281], [-12.781, 2.984, 13.304], [-1.71, 2.965, 13.327], [-15.55, 4.473, 13.347], [-1.698, 5.93, 13.348], [-15.56, 1.506, 13.398], [-8.157, 4.451, 14.353], [-8.151, 1.503, 14.365], [-5.403, 5.929, 14.381], [-5.404, 2.98, 14.38], [-10.915, 2.996, 14.389], [-10.916, 5.945, 14.39], [-13.696, 4.471, 14.444], [-13.692, 1.501, 14.452], [-2.655, 1.496, 14.449], [-2.66, 4.448, 14.454], [-16.483, 2.986, 14.498], [-16.479, 5.94, 14.504], [-0.836, 4.462, 16.726], [-0.835, 1.506, 16.724], [-3.61, 5.938, 16.697], [-6.354, 4.46, 16.664], [-3.614, 2.977, 16.696], [-6.348, 1.502, 16.665], [-9.095, 5.941, 16.659], [-11.851, 4.47, 16.683], [-9.095, 2.984, 16.661], [-11.847, 1.508, 16.685], [-14.629, 5.942, 16.718], [-14.631, 2.99, 16.717], [-2.642, 4.46, 18.972], [-2.642, 1.501, 18.972], [-5.409, 5.94, 18.963], [-8.171, 4.462, 18.956], [-5.409, 2.98, 18.963], [-8.17, 1.502, 18.955], [-10.934, 5.944, 18.959], [-13.703, 4.464, 18.969], [-10.934, 2.984, 18.959], [-13.703, 1.504, 18.968], [-16.481, 5.943, 18.969], [-16.481, 2.983, 18.97], [-1.708, 5.94, 20.11], [-1.709, 2.98, 20.112], [-4.48, 1.499, 20.106], [-7.244, 5.94, 20.099], [-4.481, 4.459, 20.107], [-7.244, 2.98, 20.099], [-10.005, 1.502, 20.098], [-12.772, 5.944, 20.104], [-10.006, 4.462, 20.099], [-12.773, 2.983, 20.105], [-15.548, 1.502, 20.108], [-15.549, 4.462, 20.109], [-0.778, 4.462, 21.25], [-0.778, 1.501, 21.25], [-3.552, 5.94, 21.25], [-6.319, 4.46, 21.248], [-3.553, 2.98, 21.252], [-6.319, 1.5, 21.246], [-9.081, 5.943, 21.244], [-11.845, 4.464, 21.246], [-9.081, 2.983, 21.244], [-11.845, 1.504, 21.246], [-14.619, 5.944, 21.248], [-14.619, 2.984, 21.25], [-2.607, 4.46, 23.522], [-2.61, 1.493, 23.522], [-5.372, 5.935, 23.528], [-8.142, 4.464, 23.526], [-5.383, 2.974, 23.524], [-8.139, 1.504, 23.524], [-10.903, 5.95, 23.523], [-13.668, 4.471, 23.517], [-10.904, 2.982, 23.524], [-13.666, 1.506, 23.519], [-16.444, 5.943, 23.518], [-16.449, 2.982, 23.515]]}, "structure_relaxed_in_r2scan": {"lattice_angstrom": [[0.0, 5.92, 0.0], [-16.617, 0.0, 0.0], [0.333, -2.606, 41.732]], "species": ["Ti", "Ti", "Ti", "Ti", "Ti", "Ti", "Ti", "Ti", "Ti", "Ti", "Ti", "Ti", "C", "C", "C", "C", "C", "C", "C", "C", "C", "C", "C", "C", "Ti", "Ti", "Ti", "Ti", "Ti", "Ti", "Ti", "Ti", "Ti", "Ti", "Ti", "Ti", "As", "As", "As", "As", "As", "Ga", "Ga", "Ga", "Ga", "In", "In", "As", "As", "As", "As", "In", "In", "Ga", "Ga", "Ga", "Ga", "As", "As", "As", "As", "As", "In", "As", "In", "As", "In", "As", "In", "Ga", "As", "Ga", "As", "Ga", "As", "Ga", "As", "As", "In", "As", "In", "As", "In", "As", "In", "Ga", "As", "Ga", "As", "Ga", "As", "Ga", "As", "As", "In", "As", "In", "As", "In", "As", "In", "Ga", "As", "Ga", "As", "Ga", "As", "Ga", "As", "As", "As", "As", "As", "In", "In", "In", "In", "Ga", "Ga", "Ga", "In", "Ga", "Ti", "As", "As", "As", "As", "As", "As", "As", "Ti", "Ti", "Ti", "Ti", "Ti", "Ti", "Ti", "Ti", "Ti", "Ti", "Ti", "Ti", "C", "C", "C", "C", "C", "C", "C", "C", "C", "C", "C", "C", "Ti", "Ti", "Ti", "Ti", "Ti", "Ti", "Ti", "Ti", "Ti", "Ti", "Ti", "Ti", "Al", "Al", "Al", "Al", "Al", "Al", "Al", "Al", "Al", "Al", "Al", "Al", "Ti", "Ti", "Ti", "Ti", "Ti", "Ti", "Ti", "Ti", "Ti", "Ti", "Ti", "Ti", "C", "C", "C", "C", "C", "C", "C", "C", "C", "C", "C", "C", "Ti", "Ti", "Ti", "Ti", "Ti", "Ti", "Ti", "Ti", "Ti", "Ti", "Ti", "Ti", "Al", "Al", "Al", "Al", "Al", "Al", "Al", "Al", "Al", "Al", "Al", "Al"], "cartesian_positions_angstrom": [[-1.129, 1.172, -15.983], [-14.962, 5.588, -15.948], [-3.907, 5.592, -15.966], [-14.972, 2.646, -15.944], [-1.122, 4.098, -15.961], [-6.672, 1.149, -15.951], [-3.905, 2.634, -15.958], [-9.443, 5.614, -15.955], [-9.438, 2.636, -15.958], [-12.208, 1.152, -15.929], [-12.203, 4.112, -15.923], [-6.651, 4.11, -15.931], [-2.056, 5.592, -14.859], [-15.902, 4.105, -14.806], [-10.366, 1.172, -14.818], [-13.117, 5.585, -14.784], [-4.816, 4.121, -14.78], [-7.6, 5.588, -14.793], [-15.902, 1.166, -14.802], [-13.143, 2.629, -14.763], [-4.832, 1.155, -14.797], [-2.05, 2.638, -14.801], [-7.584, 2.623, -14.804], [-10.352, 4.126, -14.797], [-0.253, 5.608, -13.75], [-8.545, 4.095, -13.733], [-5.748, 5.628, -13.658], [-2.93, 1.147, -13.694], [-14.1, 4.122, -13.635], [-3.03, 4.118, -13.698], [-14.075, 1.141, -13.664], [-11.276, 2.664, -13.68], [-5.738, 2.614, -13.654], [-11.254, 5.608, -13.66], [-8.507, 1.156, -13.653], [-0.204, 2.612, -13.628], [-3.776, 2.613, -11.71], [-1.199, 0.868, -11.675], [-14.86, 2.488, -11.699], [-10.554, 1.441, -11.606], [-6.764, 1.248, -11.636], [-12.643, 4.867, -11.512], [-15.5, 5.289, -11.492], [-3.991, 5.76, -11.47], [-8.836, 5.505, -11.467], [-6.149, 2.983, -9.588], [-2.052, 3.015, -9.563], [-8.352, 4.467, -9.324], [-4.118, 4.717, -9.225], [-16.518, 4.588, -9.294], [-12.456, 4.393, -9.159], [-10.383, 2.812, -9.334], [-14.587, 2.894, -9.09], [-8.27, 5.895, -7.276], [-0.085, 5.923, -7.245], [-12.425, 5.895, -7.225], [-4.194, 6.039, -7.2], [-2.091, 1.455, -7.364], [-6.262, 1.456, -7.361], [-10.362, 1.293, -7.235], [-14.548, 1.22, -7.177], [-12.462, 4.557, -5.193], [-14.54, 2.96, -5.193], [-8.308, 4.557, -5.193], [-10.385, 2.96, -5.193], [-4.154, 4.557, -5.193], [-6.231, 2.96, -5.193], [-16.617, 4.557, -5.193], [-2.077, 2.96, -5.193], [-12.462, 0.0, -3.116], [-14.54, 1.363, -3.116], [-8.308, 0.0, -3.116], [-10.385, 1.363, -3.116], [-4.154, 0.0, -3.116], [-6.231, 1.363, -3.116], [-16.617, 0.0, -3.116], [-2.077, 1.363, -3.116], [-12.462, 4.557, -1.038], [-14.54, 2.96, -1.038], [-8.308, 4.557, -1.038], [-10.385, 2.96, -1.038], [-4.154, 4.557, -1.038], [-6.231, 2.96, -1.038], [-16.617, 4.557, -1.038], [-2.077, 2.96, -1.038], [-12.462, 0.0, 1.038], [-14.54, 1.363, 1.038], [-8.308, 0.0, 1.038], [-10.385, 1.363, 1.038], [-4.154, 0.0, 1.038], [-6.231, 1.363, 1.038], [-16.617, 0.0, 1.038], [-2.077, 1.363, 1.038], [-12.462, 4.557, 3.116], [-14.54, 2.96, 3.116], [-8.308, 4.557, 3.116], [-10.385, 2.96, 3.116], [-4.154, 4.557, 3.116], [-6.231, 2.96, 3.116], [-16.617, 4.557, 3.116], [-2.077, 2.96, 3.116], [-12.462, 0.0, 5.193], [-14.54, 1.363, 5.193], [-8.308, 0.0, 5.193], [-10.385, 1.363, 5.193], [-4.154, 0.0, 5.193], [-6.231, 1.363, 5.193], [-16.617, 0.0, 5.193], [-2.077, 1.363, 5.193], [-12.507, 4.211, 6.816], [-4.162, 4.685, 7.309], [-16.585, 4.537, 7.313], [-8.224, 4.569, 7.38], [-6.129, 3.006, 7.224], [-2.108, 2.935, 7.35], [-10.287, 2.986, 7.314], [-14.659, 2.722, 7.415], [-12.76, 5.988, 8.349], [-16.358, 5.197, 9.77], [-4.935, 5.208, 9.755], [-2.349, 1.63, 9.772], [-7.92, 5.054, 9.828], [-13.341, 2.103, 9.814], [-5.251, 2.474, 9.987], [-7.828, 1.809, 10.027], [-10.782, 6.063, 10.076], [-13.812, 4.55, 10.206], [-10.833, 2.777, 10.079], [-15.862, 1.773, 10.192], [-2.336, 4.614, 10.206], [-9.084, 2.998, 12.076], [-6.296, 4.44, 12.066], [-9.076, 5.969, 12.116], [-11.914, 4.468, 12.093], [-3.528, 3.006, 12.133], [-14.697, 5.979, 12.166], [-6.314, 1.492, 12.151], [-3.522, 5.964, 12.152], [-11.88, 1.506, 12.186], [-14.67, 2.98, 12.197], [-0.787, 1.499, 12.251], [-0.82, 4.466, 12.247], [-7.227, 2.983, 13.239], [-10.022, 4.485, 13.221], [-7.233, 5.928, 13.235], [-4.477, 4.473, 13.254], [-9.995, 1.521, 13.251], [-4.476, 1.517, 13.28], [-12.806, 5.945, 13.287], [-12.797, 3.0, 13.317], [-1.719, 2.986, 13.346], [-15.561, 4.48, 13.341], [-1.722, 5.944, 13.356], [-15.572, 1.514, 13.406], [-8.167, 4.459, 14.386], [-8.159, 1.507, 14.399], [-5.404, 5.939, 14.41], [-5.399, 3.0, 14.412], [-10.919, 3.008, 14.407], [-10.925, 5.947, 14.404], [-13.702, 4.48, 14.45], [-13.71, 1.511, 14.464], [-2.667, 1.51, 14.473], [-2.664, 4.464, 14.476], [-16.487, 3.0, 14.507], [-16.49, 5.948, 14.509], [-0.887, 4.469, 16.731], [-0.88, 1.515, 16.727], [-3.654, 5.947, 16.707], [-6.414, 4.472, 16.676], [-3.653, 2.986, 16.706], [-6.399, 1.51, 16.678], [-9.149, 5.937, 16.668], [-11.914, 4.476, 16.686], [-9.15, 2.988, 16.672], [-11.904, 1.515, 16.686], [-14.689, 5.949, 16.72], [-14.687, 2.994, 16.719], [-2.643, 4.468, 18.976], [-2.643, 1.508, 18.974], [-5.416, 5.948, 18.967], [-8.181, 4.468, 18.962], [-5.414, 2.989, 18.966], [-8.18, 1.508, 18.96], [-10.942, 5.95, 18.964], [-13.711, 4.47, 18.973], [-10.946, 2.99, 18.964], [-13.712, 1.51, 18.972], [-16.485, 5.95, 18.975], [-16.485, 2.99, 18.975], [-1.716, 5.949, 20.117], [-1.716, 2.989, 20.118], [-4.489, 1.508, 20.109], [-7.256, 5.948, 20.104], [-4.489, 4.468, 20.111], [-7.256, 2.988, 20.103], [-10.019, 1.51, 20.106], [-12.784, 5.95, 20.11], [-10.019, 4.47, 20.106], [-12.785, 2.99, 20.112], [-15.557, 1.51, 20.116], [-15.557, 4.47, 20.117], [-0.786, 4.469, 21.258], [-0.787, 1.509, 21.258], [-3.562, 5.949, 21.253], [-6.333, 4.466, 21.25], [-3.562, 2.989, 21.255], [-6.331, 1.507, 21.247], [-9.094, 5.951, 21.25], [-11.859, 4.469, 21.252], [-9.095, 2.99, 21.25], [-11.86, 1.508, 21.252], [-14.628, 5.951, 21.257], [-14.629, 2.99, 21.258], [-2.577, 4.473, 23.516], [-2.578, 1.504, 23.518], [-5.345, 5.942, 23.523], [-8.107, 4.478, 23.516], [-5.349, 2.975, 23.521], [-8.096, 1.52, 23.521], [-10.88, 5.943, 23.524], [-13.639, 4.472, 23.528], [-10.884, 2.986, 23.525], [-13.634, 1.505, 23.526], [-16.401, 5.947, 23.515], [-16.412, 2.992, 23.519]]}}], "notes_on_the_results": {"notes": ["at electron barriers under 0.17 eV the Fermi level is inside r²SCAN's own conduction band, whose electrons may hold the barrier up", "a negative interface energy may mean that the two crystals gain by reacting, or may come from where a free chemical potential was put in its range. The barrier is that of the arrangements found, and another search could give a different one", "the search could add or remove atoms at the chemical potentials given, as if from a reservoir, and the interface energy includes what that gained; had the two crystals been their only source, with pure elements left over or the alloy's proportions shifted, the same cells would give 1.08 J/m², or less if those elements reacted in turn", "the calculated gap is 0.2 to 0.4 eV narrower than the measured one"]}, "run_times": ["structure search with the learned potential PET-MAD (226 atoms): 1,586 s on 16 vCPUs (AMD EPYC).", "r²SCAN relaxation in our DFT code (226 atoms): 385 s on 60 vCPUs (Intel Xeon).", "r²SCAN single point in our DFT code (226 atoms): 499 s on 60 vCPUs (Intel Xeon)."]}